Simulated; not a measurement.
{"formula": "Te", "space_group": "P3_121", "property": "relaxed structure and ground state", "method": {"name": "PBEsol", "program": "dft", "in_general": "The crystal is relaxed with density functional theory in a plane-wave PAW code, using PBEsol, a GGA functional, with spin. DFT starts from a learned potential's guess (PET-MAD or PET-OMat) where that lies near the starting structure, and from the starting structure too where the guess goes far. A few collinear magnetic orders are tried wherever a moment survives, and the relaxation keeps the starting symmetry unless such an order lowers it. All this is at 0 K, for perfectly ordered crystals, without zero-point energy, spin–orbit coupling, a Hubbard U or long-range dispersion forces."}, "values": {"volume_Å3_per_atom": 31.99, "density_g_per_cm3": 6.62, "formation_energy_eV_per_atom": 0.0, "band_gap_eV": 0.0, "magnetic_order": "none"}, "structure": {"cell": {"a": 4.314, "c": 5.955}, "sites": [["Te", "3a", 0.2848, 0, "1/3"]], "relaxed_in": "PBEsol", "starting_structure": "a measured one from the Crystallography Open Database", "before_relaxation": {"space_group": "P3_121", "cell": {"a": 4.457, "c": 5.929}, "sites": [["Te", "3a", 0.2633, 0, "1/3"]]}}, "measured": ["Measured at an unlisted temperature: a = 4.457 Å and c = 5.929 Å (Cherin and Unger, Acta Crystallographica 23, 670, 1967; COD 2310839). The relaxed volume is 5.9% smaller. In the measured cell, the relaxed fractional coordinates put every atom within 0.10 Å of its measured place."], "notes_on_the_results": {"notes": ["Relaxed Te: space group P3_121, 3 atoms in the primitive cell, 31.99 Å³ per atom, 6.62 g/cm³", "Neighbours: Te has 6 Te (2 at 2.91 and 4 at 3.34 Å, the nearest two 101° apart).", "Formation energy: 0.000 eV per atom, from trigonal Te (space group P3_121).", "Magnetism: no moments survive from a start with parallel spins.", "Band gap (PBEsol): none, or under 0.05 eV, as the valence and conduction bands touch or nearly do. The density of states at the Fermi level, averaged over about 0.1 eV, is under 0.02 per eV per atom."]}, "run_times": {"this_calculation": ["PBEsol single point (3 atoms, 100 k-points, spin-polarised): 5 s on 4 vCPUs (Intel Xeon).", "PBEsol relaxation, 3 runs (3 atoms): from 4 s (240 k-points, 3 steps) to 8 s (525 k-points, 4 steps) on 4 vCPUs, summing to 19 s.", "PBEsol single point with band energies, 4 runs (3 atoms, 288 k-points): from 5 s (bands at 3 k-points) to 26 s (bands at 888 k-points) on 4 vCPUs (Intel Xeon), summing to 45 s.", "Together these used 4.6 vCPU-minutes."]}}